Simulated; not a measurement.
{"formula": "Pb7Cl2F12", "space_group": "P-6", "property": "large polarons", "method": {"name": "r²SCAN, by Fröhlich's model and Feynman's solution of it, from the band masses, the Born charges and the vibrations at Γ", "program": "dft", "known_error": "In our tests on six simple semiconductors and halides, the electrons' coupling lay within 20% of the value that follows from measurements in five (listed by Devreese, arXiv:cond-mat/0004497) and was half of it in CuCl (whose measured phonon we took from memory), and holes, edges of d or f bands and compounds of Pb, Bi or Po weren't tested."}, "notes": ["Spin–orbit coupling is left out. Where an edge is made of the levels of Pb, other than s levels, it can change that carrier's mass severalfold, and the other values change with the mass.", "Masses are in electron masses, at the polar phonons' energy from each band edge, and α is the Fröhlich coupling. The model leaves out short-range forces, which can trap a carrier whatever its α.", "The remaining notes are on the crystal's structure and ground state.", "Without spin–orbit coupling, the gap in r²SCAN of a halide of Tl or Pb is typically about 10% too narrow.", "With spin–orbit coupling a gap in r²SCAN is usually too narrow, so it needn't be nearer the real one than the gap without."], "caution": "Some of these results are doubtful; see the notes after them.", "structure": {"cell": {"a": 10.253, "c": 3.972}, "sites": [["Pb", "1a", 0, 0, 0], ["Pb", "3j", 0.4147, 0.1069, 0], ["Pb", "3k", 0.1132, 0.7143, 0.5], ["Cl", "1c", "1/3", "2/3", 0], ["Cl", "1f", "2/3", "1/3", 0.5], ["F", "3j", 0.1135, 0.278, 0], ["F", "3j", 0.432, 0.3836, 0], ["F", "3k", 0.0374, 0.4254, 0.5], ["F", "3k", 0.2073, 0.1302, 0.5]], "relaxed_in": "r²SCAN", "starting_structure": "a measured one from the Crystallography Open Database"}, "values": {"electron_frohlich_coupling": null, "electron_polaron_binding_meV": null, "electron_polaron_mass_m_e": null, "hole_frohlich_coupling": null, "hole_polaron_binding_meV": null, "hole_polaron_mass_m_e": null, "mean_longitudinal_polar_phonon_meV": null}, "ground_state": {"method": "r²SCAN", "program": "dft", "energy_above_hull_meV_per_atom": 0, "magnetic_order": "none"}, "notes_on_the_results": {"notes": ["A vibration at Γ is imaginary, at 41i cm⁻¹, so the crystal would distort. That vibration's kinetic energy is 82% Pb and 17% F.", "ε∞ is 3.69. What follows is for the undistorted crystal, and leaves out any vibration that stays imaginary with the long wave's own field. By the others, 1/ε∞ − 1/ε₀, as a mean over directions, is 0.250. The longitudinal polar modes that screen most lie between 19 and 44 meV. Of all this, only ε∞ counts as a value.", "Electrons, at M: the conductivity mass is 0.98, and α uses ⟨√m⟩² = 1.0. Summed over the polar modes, α is 5.01, and with a mean phonon of 35 meV the length √(ħ/2mω) is 10.4 Å. The polaron is bound by 190 meV, and its mass is 4.2. None of these numbers for the electrons counts as a value, since the crystal would distort, and since in r²SCAN another valley at A, or a flat stretch of the band, lies within 0.05 eV of their edge, and the model leaves that out.", "Holes, at A: the conductivity mass is 4.7, and α uses ⟨√m⟩² = 5.1. Summed over the polar modes, α is 11.34, and with a mean phonon of 35 meV the length √(ħ/2mω) is 4.6 Å. The polaron is bound by 579 meV, and its mass is 1200. The polaron's binding and mass are unsure, since so strongly coupled a carrier may well trap itself and hop, which a large polaron's model doesn't describe. None of these numbers for the holes counts as a value, since the crystal would distort."]}, "run_times": {"this_property": ["r²SCAN DFPT Γ-point phonons, permittivity and Born charges with their ground state (21 atoms, 54 k-points, further k-points of its own for the field's response): 71 s on 16 vCPUs (AMD EPYC).", "r²SCAN single point with band energies, 5 runs (21 atoms, 54 k-points): from 9 s (bands at 21 k-points) to 28 s (bands at 91 k-points) on 16 vCPUs (AMD EPYC), summing to 82 s.", "r²SCAN single point with band energies (21 atoms, 54 k-points, bands at 6 k-points): 17 s on 4 vCPUs (AMD EPYC).", "Together these used 42 vCPU-minutes."]}}